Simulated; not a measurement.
{"formula": "WB4", "space_group": "P6_3/mmc", "property": "the elastic constants, and the bulk, shear and Young's moduli", "method": {"name": "small strains, starting from the crystal as relaxed in vdW-DF-cx", "program": "VASP 6.6.1", "run_in": "vdW-DF-cx", "as_run": ["VASP strained the relaxed crystal, in vdW-DF-cx."], "in_general": "The cell is strained slightly along each independent direction, its atoms are relaxed, and the elastic constants are read from the stresses, in the ground state's own method and magnetic order. The moduli are Hill's means for a dense polycrystal at 0 K. They say how a perfect crystal gives at first, and nothing of when it yields or breaks. Our DFT code, VASP or ABINIT gives the forces and stresses, and our own scripts fit the constants to them. Outside our DFT code they also relax the atoms, and they correct VASP's stress for its cutoff.", "caveats": ["Two compounds called WB₄ have this group. This is the stoichiometric one, made under high pressure, and a model of the usual one, which is about WB₄.₂, is calculated apart."]}, "notes": ["VASP strained the relaxed crystal, in vdW-DF-cx."], "structure": {"cell": {"a": 2.948, "c": 10.995}, "sites": [["W", "2c", "1/3", "2/3", 0.25], ["B", "4f", "1/3", "2/3", 0.0458], ["B", "4f", "1/3", "2/3", 0.6115]], "relaxed_in": "vdW-DF-cx", "starting_structure": "a calculated one from the Open Quantum Materials Database"}, "values": {"bulk_modulus_in_GPa": 299, "shear_modulus_in_GPa": 214, "Young's_modulus_in_GPa": 518}, "notes_on_the_results": {"notes": ["Elastic constants in GPa (atoms relaxed under strains of about 2%, x along a and y in the plane of a and b): C₁₁ = 559, C₁₂ = 124, C₁₃ = 105, C₃₃ = 973, C₄₄ = 160.", "A polycrystal, by Hill's mean: bulk modulus 299 GPa, shear modulus 214 GPa, Young's modulus 518 GPa, Poisson's ratio 0.21."]}, "run_times": {"this_calculation": ["The learned potential PET-OMat, finite-difference Hessian to precondition DFT's relaxation, 4 runs (10 atoms): 8 to 9 s each on 4 vCPUs (AMD EPYC), summing to 34 s.", "VASP, vdW-DF-cx relaxation in a fixed cell for the elastic constants, 4 runs (10 atoms, 2,166 k-points): from 3.8 min (3 steps) to 11 min (4 steps) on 16 vCPUs, summing to 27 min.", "Together these used 7.1 vCPU-hours."]}}